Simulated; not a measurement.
{"formula": "Cu2P2O7", "space_group": "C2/c", "property": "refractive index and optical absorption", "method": {"name": "r²SCAN by independent particles, moved to HSE06's gap, without excitons, local fields, phonons or spin–orbit coupling", "program": "dft", "known_error": "We have no test on magnets, and in our tests on 54 other crystals with direct gaps over 1.2 eV, it missed the refractive index measured below the gap by 3% on average."}, "notes": ["The onsets share the error of HSE06's gap. In our tests on nine magnetic oxides of copper, HSE06's gap was always wider than the measured one, by 1.4 eV on average.", "The remaining notes are on the crystal's structure and ground state.", "r²SCAN can choose the wrong magnetic order, or give one to a crystal that really has none."], "caution": "Some of these results are doubtful; see the notes after them.", "structure": {"cell": {"a": 7.034, "b": 8.111, "c": 9.225, "beta": 110.72}, "sites": [["Cu", "8f", 0.0244, 0.1867, 0.4915], ["P", "8f", 0.1925, 0.4887, 0.7067], ["O", "4e", 0, 0.5599, 0.25], ["O", "8f", 0.1277, 0.0009, 0.137], ["O", "8f", 0.164, 0.3509, 0.121], ["O", "8f", 0.2229, 0.3432, 0.6134]], "relaxed_in": "r²SCAN", "starting_structure": "a measured one from the Crystallography Open Database"}, "values": {"refractive_index_at_long_wavelengths": 1.74, "electronic_permittivity": 3.04, "refractive_index_at_589_nm": 1.77, "refractive_index_at_589_nm_by_polarisation": {"at 27° from a": 1.64, "at 48° from c": 1.83, "along b": 1.85}, "birefringence_at_long_wavelengths": 0.191, "birefringence_at_589_nm": 0.22, "abbe_number": 32, "onset_of_direct_absorption_at_1_per_μm_eV": 4.35, "onset_above_band_gap_eV": 0.02, "onset_of_direct_absorption_at_10_per_μm_eV": 4.7, "direct_absorption_at_589_nm_per_μm": 0, "efficiency_of_an_ideal_solar_cell_0.5_μm_thick_by_direct_absorption_percent": 0.0}, "ground_state": {"method": "r²SCAN", "program": "dft", "energy_above_hull_meV_per_atom": 0, "magnetic_order": "antiferromagnetic"}, "notes_on_the_results": {"notes": ["Every transition is moved up by 2.71 eV, which makes the least direct gap 4.34 eV, as in HSE06. That is also its band gap, to within 0.02 eV.", "The transition across r²SCAN's least direct gap is weak: its Kane energy 2|p|²/m is 0.01 eV, as a mean over polarisations. That is summed over the 2 transitions within about 0.03 eV of the lowest. No transition at that point up to 3.0 eV higher has a mean Kane energy of 1 eV.", "The polarisations' onsets lie close together: their spread, from where one reaches 1 per μm to where all do, is 0.04 eV.", "Up to 11 eV, the mean ε₂, smoothed, has peaks of 2.5 at 4.8 eV, 1.9 at 5.5 eV, 0.85 at 7.2 eV and 0.80 at 8.9 eV.", "The shift exceeds the gap that it corrects, so the strength of the absorption near the edge is uncertain. Where that absorption is strong, the index is uncertain too, even at long wavelengths. In a magnet one shift for all transitions is crude, and those within an ion's own shell, which colour many such crystals, are missing. Local fields, which are strong in a molecule or a molecular ion, would lower the index most along its bonds, and can halve the birefringence.", "The remaining notes are on the crystal's structure and ground state.", "Without a U, the gap in r²SCAN of a compound with moments on an open d shell can be several times too narrow."]}, "run_times": {"this_property": ["HSE06 single point with band energies (44 atoms, 20 k-points, bands at 3 k-points, spin-polarised): 66 s on 32 vCPUs (AMD EPYC).", "r²SCAN single point with independent-particle optics, 2 runs (44 atoms, 90 k-points, spin-polarised): 60 s (1 k-point for the optics, 59 empty bands) and 62 min (114 empty bands) on 16 vCPUs (AMD EPYC).", "Together these used 17 vCPU-hours."]}}